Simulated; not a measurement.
{"material": "amorphous SiO₂/largely crystalline HfO₂ with an oxide layer of 75% Lu and 25% P", "family": "dipole layers between amorphous silica and largely crystalline hafnia", "design": {"dopant": "Lu", "codopant": "P", "share": 25}, "added_cations_1e14_per_cm2": {"Lu": 5.44, "P": 1.81}, "method": "Learned potentials made this structure. NEP89 quenched the two films, and PET-MAD relaxed them, and then, with every mass set to 25 u, melted the middle of the stack at 5000 K, held it at 3200 K for 4.5 ps, cooled it to 1400 K in 9 ps and then to 100 K, and relaxed it. r²SCAN at 500 eV (PAW, Γ point, dipole correction) then relaxed it for up to 12 steps, towards 0.12 eV/Å. Atoms tagged 0 stayed where the potentials put them, and those tagged 2 moved as one body. The undoped stacks' and crystalline oxides' values were calculated beforehand in the DFT code, with the same PAW files. A threshold shift is the vacuum step of a blank, which is the same stack with a layer of HfO₂, less this stack's. In trials with P alone, no chain of bonds joined the silica to the hafnia in 3 of 16 cells. The shift of such a cell is that of two separate faces with the oxide between them, and not of a bonded gate stack.", "check_against_measurements": "This method missed its check: for six elements, differences between mean shifts were 0.32 V off, where 0.25 was allowed and predicting no change gives 0.44. That supports a large change's direction, and not its size. The other quantities are unchecked. No measured shift was compared for Lu. No measured shift was compared for P.", "limits": "There is no silicon channel, gate metal or fixed charge, and the layer was put at the interface by hand. The potentials have no explicit long-range electrostatics. PET-MAD's energies favour large dipoles more than r²SCAN's do, so it probably exaggerates differences between layers. The slab's free faces can set its gap. The melt's height is fixed by an assumed volume for each oxide, which the added thickness mostly repeats.", "note": "This is one small glass. Its step scatters from glass to glass by 0.6 to 1.2 V, depending on the layer, so only the mean of many is a prediction. A state's shares are as the DFT code divides it among the atoms, and another division would give other shares.", "zero_of_the_shifts": "The blank only adds HfO₂ to HfO₂, which should shift nothing, yet its vacuum step lies 0.26 ± 0.05 V from that of the stack with no layer, for an unknown cause. So the zero of these shifts is unsure by about that much, and those from the blank were mostly more negative than the measured ones.", "threshold_shift_of_all_cells_V": {"mean": -0.301, "standard_error": 0.088, "cells": 125, "mean_from_the_stack_with_no_layer": -0.046}, "r2SCAN": {"vacuum_step_hafnia_less_silica_eV": -1.841, "slab_gap_eV": 3.9, "highest_filled_state_shares": {"O": 0.92, "Si": 0.01, "Hf": 0.01, "Lu": 0.05, "P": 0.01}, "lowest_empty_state_shares": {"O": 0.4, "Si": 0.0, "Hf": 0.6, "Lu": 0.0, "P": 0.0}, "threshold_shift_V": -0.162, "largest_force_left_eV_per_angstrom": 0.117, "dopants": {"Lu": {"effective_coordination_number": 5.26, "oxygen_bond_angstrom": 2.204, "share_of_its_oxygens_on_Si": 0.16, "share_of_its_oxygens_on_Hf": 0.72}, "P": {"effective_coordination_number": 3.92, "oxygen_bond_angstrom": 1.537, "share_of_its_oxygens_on_Si": 0.0, "share_of_its_oxygens_on_Hf": 0.62}}, "Si_O_Si_bridges": 46, "oxygens_on_one_Si": 4, "O_O_bonds": 0}, "structure_from_the_learned_potentials": {"cell_angstrom": [10.5, 10.5, 30.0], "elements": "O O Si O Si Si Si O O O O Si O O O O O O O Si O Si O Si O Si Si O O Si O Si O O O O O Si O O Si O Si Si O O Si O O O O Si Si O O O Si O Si O O O O O O O O Si O Si Si O Hf O O Hf O Hf O O Hf O Hf O O O O O Hf Hf O O Hf O O O O Hf O O Hf O O O O O O O Hf Hf O O O O Hf O Hf O Hf Hf O O Hf Hf Hf O O Hf O O Hf O Hf O O O O Hf O Hf O O O O Lu O O O P Lu Lu O O O O Lu Lu O O P Lu O O O O O", "tags": "0111000110110110100101010110110110111100010001011111101100011000100111012211111112222121122112112121121111221221212222211222112122222111221121211111111111111111111111", "positions_angstrom": [[1.367, 3.552, 9.149], [1.689, 5.284, 11.03], [6.865, 4.892, 9.665], [5.013, 4.566, 12.947], [2.68, 0.043, 7.354], [1.785, 3.06, 7.653], [7.221, 2.867, 6.038], [4.861, 9.771, 12.702], [0.76, 8.977, 14.582], [1.906, 1.447, 7.586], [6.556, 8.483, 11.161], [5.118, 8.398, 11.905], [5.672, 4.278, 8.741], [1.639, 5.287, 17.28], [5.331, 7.099, 12.866], [3.459, 10.0, 8.7], [2.962, 3.291, 13.539], [0.466, 3.497, 6.728], [2.461, 7.602, 8.68], [1.635, 2.404, 13.21], [6.526, 1.433, 5.637], [1.007, 7.322, 14.594], [8.234, 2.994, 7.39], [7.412, 9.769, 10.695], [9.153, 5.465, 6.66], [6.022, 5.703, 12.409], [9.448, 2.292, 14.059], [6.089, 9.77, 6.871], [6.821, 0.55, 11.454], [5.86, 0.582, 12.787], [8.081, 5.749, 8.978], [10.395, 8.934, 10.9], [1.288, 2.634, 11.628], [5.876, 3.805, 6.251], [1.828, 0.843, 13.57], [10.376, 7.314, 10.957], [6.069, 5.772, 10.781], [1.973, 3.738, 10.641], [10.291, 7.312, 7.973], [7.688, 7.738, 7.448], [4.943, 3.433, 7.562], [8.938, 9.549, 11.086], [8.811, 6.591, 7.781], [9.366, 3.856, 6.508], [3.839, 0.305, 6.206], [3.888, 8.264, 10.834], [5.399, 0.698, 6.603], [3.574, 3.5, 10.929], [9.809, 4.93, 11.851], [7.512, 5.147, 12.872], [2.43, 6.98, 15.283], [0.461, 6.045, 11.751], [8.432, 4.098, 11.958], [5.242, 8.067, 8.661], [7.669, 3.791, 10.564], [6.488, 2.284, 16.612], [3.756, 8.474, 9.232], [8.5, 3.417, 5.118], [6.584, 8.789, 8.038], [4.986, 1.928, 12.545], [10.196, 6.773, 15.378], [1.533, 9.385, 7.058], [3.312, 3.668, 7.351], [7.314, 9.8, 9.087], [3.979, 0.614, 15.582], [0.505, 9.265, 9.45], [5.182, 1.82, 7.793], [0.61, 10.261, 13.587], [0.446, 3.015, 14.088], [4.192, 3.293, 12.437], [1.046, 8.33, 8.236], [0.709, 9.606, 12.108], [8.4, 9.617, 23.347], [4.902, 0.553, 24.874], [8.735, 2.676, 12.632], [1.389, 10.342, 18.949], [1.346, 9.328, 20.997], [6.51, 7.32, 16.852], [8.445, 9.355, 21.264], [4.897, 6.891, 20.876], [10.02, 2.884, 20.733], [10.148, 5.485, 23.066], [1.396, 4.366, 23.351], [3.15, 0.229, 23.063], [3.148, 5.476, 23.056], [3.255, 9.223, 19.128], [10.15, 0.234, 23.055], [6.041, 3.632, 18.859], [1.449, 5.311, 19.21], [6.65, 6.952, 24.448], [1.398, 0.551, 24.876], [1.369, 6.707, 20.997], [4.686, 0.074, 19.635], [1.395, 2.993, 24.825], [4.585, 6.032, 17.079], [3.107, 4.065, 19.271], [4.895, 2.995, 24.829], [8.614, 5.639, 19.119], [3.148, 2.951, 22.869], [7.755, 9.021, 16.674], [6.688, 2.856, 20.792], [8.397, 5.805, 24.882], [5.129, 1.601, 20.825], [1.386, 3.722, 21.173], [10.149, 4.231, 19.25], [4.609, 1.038, 17.865], [10.148, 8.208, 22.869], [6.649, 8.206, 22.865], [6.604, 7.998, 20.7], [10.15, 6.955, 24.454], [4.899, 5.803, 24.87], [6.624, 9.71, 19.427], [10.15, 2.958, 22.868], [8.298, 4.178, 21.017], [3.15, 6.95, 24.444], [3.149, 8.202, 22.86], [10.151, 1.701, 24.449], [6.651, 0.234, 23.058], [6.65, 1.699, 24.453], [3.292, 2.83, 20.779], [10.391, 1.257, 19.601], [8.4, 0.551, 24.875], [1.399, 9.616, 23.347], [3.15, 1.7, 24.453], [10.227, 7.954, 20.728], [4.993, 4.106, 21.219], [8.399, 8.247, 24.821], [3.084, 7.899, 20.76], [4.898, 8.244, 24.818], [8.401, 2.993, 24.823], [4.899, 4.362, 23.35], [6.65, 5.481, 23.059], [8.4, 4.368, 23.353], [2.146, 0.958, 17.373], [8.33, 1.599, 21.188], [8.408, 6.895, 20.751], [1.401, 8.245, 24.82], [4.9, 9.616, 23.347], [2.775, 1.08, 20.018], [8.494, 0.183, 19.756], [1.401, 5.804, 24.877], [5.064, 8.736, 16.715], [6.644, 2.954, 22.872], [1.267, 8.912, 17.489], [3.152, 4.912, 15.965], [1.021, 6.609, 13.144], [9.862, 9.332, 19.103], [7.596, 1.884, 18.82], [3.495, 1.409, 16.774], [3.159, 7.896, 17.176], [8.574, 5.176, 15.539], [8.687, 3.066, 15.198], [10.311, 6.779, 18.99], [9.795, 0.662, 14.005], [8.018, 4.095, 17.579], [4.785, 5.463, 19.227], [6.113, 0.09, 16.098], [6.638, 0.505, 14.157], [6.617, 6.711, 18.955], [7.022, 2.956, 17.816], [9.762, 8.191, 17.063], [3.004, 6.729, 19.082], [8.49, 6.489, 17.306], [6.815, 6.201, 15.316], [4.825, 9.332, 21.262], [3.483, 2.907, 16.528]]}, "structure_after_r2SCAN": {"cell_angstrom": [10.5, 10.5, 30.0], "elements": "O O Si O Si Si Si O O O O Si O O O O O O O Si O Si O Si O Si Si O O Si O Si O O O O O Si O O Si O Si Si O O Si O O O O Si Si O O O Si O Si O O O O O O O O Si O Si Si O Hf O O Hf O Hf O O Hf O Hf O O O O O Hf Hf O O Hf O O O O Hf O O Hf O O O O O O O Hf Hf O O O O Hf O Hf O Hf Hf O O Hf Hf Hf O O Hf O O Hf O Hf O O O O Hf O Hf O O O O Lu O O O P Lu Lu O O O O Lu Lu O O P Lu O O O O O", "tags": "0111000110110110100101010110110110111100010001011111101100011000100111012211111112222121122112112121121111221221212222211222112122222111221121211111111111111111111111", "positions_angstrom": [[1.367, 3.552, 9.149], [1.617, 5.264, 11.108], [6.852, 4.902, 9.67], [4.948, 4.52, 12.894], [2.68, 0.043, 7.354], [1.785, 3.06, 7.653], [7.221, 2.867, 6.038], [4.773, 9.734, 12.697], [0.566, 8.953, 14.565], [1.906, 1.447, 7.586], [6.496, 8.476, 11.156], [5.063, 8.372, 11.9], [5.672, 4.278, 8.741], [1.15, 5.123, 17.392], [5.26, 7.076, 12.863], [3.459, 10.0, 8.7], [2.865, 3.262, 13.545], [0.466, 3.497, 6.728], [2.461, 7.602, 8.68], [1.519, 2.397, 13.23], [6.526, 1.433, 5.637], [0.66, 7.303, 14.667], [8.234, 2.994, 7.39], [7.37, 9.756, 10.708], [9.153, 5.465, 6.66], [5.943, 5.68, 12.405], [9.34, 2.296, 14.126], [6.089, 9.77, 6.871], [6.789, 0.506, 11.538], [5.763, 0.543, 12.828], [8.081, 5.749, 8.978], [10.369, 8.933, 10.893], [1.165, 2.64, 11.65], [5.876, 3.805, 6.251], [1.706, 0.84, 13.606], [10.375, 7.314, 10.958], [6.054, 5.784, 10.782], [1.894, 3.725, 10.67], [10.291, 7.312, 7.973], [7.688, 7.738, 7.448], [4.943, 3.433, 7.562], [8.893, 9.5, 11.076], [8.811, 6.591, 7.781], [9.366, 3.856, 6.508], [3.839, 0.305, 6.206], [3.844, 8.238, 10.825], [5.399, 0.698, 6.603], [3.484, 3.451, 10.943], [9.697, 4.925, 11.793], [7.427, 5.143, 12.926], [2.015, 6.894, 15.453], [0.361, 6.026, 11.781], [8.341, 4.096, 11.991], [5.242, 8.067, 8.661], [7.599, 3.781, 10.589], [6.152, 2.126, 16.734], [3.756, 8.474, 9.232], [8.5, 3.417, 5.118], [6.584, 8.789, 8.038], [4.895, 1.884, 12.557], [9.795, 6.826, 15.418], [1.533, 9.385, 7.058], [3.312, 3.668, 7.351], [7.314, 9.8, 9.087], [3.572, 0.509, 15.729], [0.505, 9.265, 9.45], [5.182, 1.82, 7.793], [0.487, 10.259, 13.595], [0.342, 3.02, 14.132], [4.102, 3.248, 12.447], [1.046, 8.33, 8.236], [0.645, 9.63, 12.108], [7.923, 9.486, 23.484], [4.425, 0.421, 25.011], [8.622, 2.698, 12.708], [0.934, 10.266, 19.077], [0.883, 9.216, 21.132], [6.064, 7.186, 16.953], [7.981, 9.236, 21.404], [4.431, 6.787, 20.988], [9.545, 2.777, 20.866], [9.67, 5.354, 23.202], [0.918, 4.235, 23.488], [2.673, 0.098, 23.199], [2.671, 5.345, 23.193], [2.799, 9.124, 19.258], [9.673, 0.103, 23.191], [5.566, 3.508, 18.946], [0.981, 5.196, 19.312], [6.173, 6.821, 24.584], [0.921, 0.42, 25.012], [0.903, 6.598, 21.141], [4.23, -0.028, 19.77], [0.918, 2.862, 24.962], [4.137, 5.938, 17.204], [2.636, 3.955, 19.414], [4.418, 2.863, 24.966], [8.158, 5.544, 19.226], [2.67, 2.819, 23.006], [7.307, 8.905, 16.79], [6.222, 2.75, 20.919], [7.92, 5.674, 25.018], [4.667, 1.496, 20.957], [0.911, 3.593, 21.318], [9.675, 4.129, 19.395], [4.19, 0.961, 18.012], [9.671, 8.077, 23.005], [6.172, 8.075, 23.001], [6.14, 7.885, 20.824], [9.672, 6.824, 24.59], [4.422, 5.672, 25.007], [6.167, 9.607, 19.567], [9.673, 2.827, 23.004], [7.817, 4.069, 21.157], [2.673, 6.818, 24.58], [2.672, 8.071, 22.997], [9.673, 1.57, 24.586], [6.174, 0.102, 23.194], [6.173, 1.568, 24.589], [2.826, 2.718, 20.917], [9.935, 1.151, 19.756], [7.923, 0.42, 25.012], [0.922, 9.485, 23.483], [2.672, 1.568, 24.59], [9.764, 7.842, 20.86], [4.525, 3.998, 21.344], [7.921, 8.115, 24.957], [2.61, 7.792, 20.888], [4.421, 8.113, 24.955], [7.924, 2.862, 24.959], [4.421, 4.23, 23.487], [6.173, 5.35, 23.196], [7.922, 4.237, 23.489], [1.732, 0.885, 17.515], [7.858, 1.481, 21.349], [7.942, 6.786, 20.87], [0.924, 8.114, 24.956], [4.423, 9.484, 23.483], [2.318, 0.964, 20.163], [8.031, 0.077, 19.912], [0.924, 5.673, 25.013], [4.644, 8.626, 16.822], [6.167, 2.823, 23.008], [0.818, 8.852, 17.605], [2.702, 4.814, 16.087], [0.759, 6.533, 13.248], [9.398, 9.232, 19.242], [7.189, 1.826, 18.993], [3.087, 1.317, 16.912], [2.733, 7.836, 17.311], [8.22, 5.124, 15.61], [8.569, 3.029, 15.29], [9.858, 6.681, 19.118], [9.676, 0.67, 14.015], [7.568, 4.003, 17.689], [4.32, 5.352, 19.346], [5.716, -0.033, 16.164], [6.408, 0.458, 14.27], [6.172, 6.6, 19.066], [6.601, 2.85, 17.947], [9.313, 8.115, 17.202], [2.521, 6.626, 19.197], [8.073, 6.387, 17.402], [6.407, 6.079, 15.413], [4.35, 9.222, 21.398], [3.074, 2.811, 16.639]]}, "run_times": ["melt and quench of 2 cells with the learned potential PET-MAD, 64 runs (166 atoms): 4,031 to 7,036 s each on 4 vCPUs (AMD EPYC).", "r²SCAN relaxation, 126 runs (166 atoms): 109 to 1,159 s each on 16 vCPUs (AMD EPYC, Intel Xeon).", "HSE06 single point, 4 runs (166 atoms): 487 to 1,197 s each on 16 vCPUs (AMD EPYC, Intel Xeon)."]}